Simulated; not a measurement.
{"material": "amorphous Si₅₃Al₄₇ oxynitride with 24% N", "family": "silicate glasses and oxynitrides", "design": {"base": "Si", "second": "Al", "second_percent": 47, "third": null, "third_percent": 0, "fourth": null, "fourth_percent": 0, "nitrogen": 24}, "nominal_atomic_percent": {"Al": 18.25, "N": 14.68, "O": 46.5, "Si": 20.58}, "method": "The learned potential PET-MAD-S 1.6 cooled 6 melts of about 101 atoms (starting temperature 3900 to 4200 K) at 85 to 93 K/ps, with its pressure corrected to DFT's, to 45% of their starting temperature, and then to 300 K in a few ps. r²SCAN+rVV10 then relaxed each glass's atoms and volume at 0 K. Springs kept the hot anions from pairing. So fast a quench leaves more disorder than a real glass has, and the composition may really crystallise or unmix. VASP then calculated the cells in r²SCAN+rVV10 at one k-point, without spin. A cell counts as relaxed if no force is over 0.15 eV/Å. A learned potential proposes how the ions follow a strain or a field, and directions in which it slides are pinned. That can leave one cell's modulus a fifth too high. The moduli are Voigt's averages, an upper bound. Neighbours are counted within 1.32 times the cation's usual distance to its three nearest anions, and their means are over the cations. The mean bond length averages each kind of bond's median. The formation energy is from the elements' crystals and molecules, whose runs had their own cutoff and k-meshes, with no correction. The electrons' responses are plain r²SCAN's. The spectrum is of independent electrons on a finer mesh, with the empty bands raised by HSE06's shift. Tauc's line is fitted where α is 30,000 to 200,000 per cm, and no gap is given where it ends well below the cells' lowest transitions. The index is at 633 nm, from ε∞ in a finite field, with that spectrum's dispersion.", "check_against_measurements": {"summary": "Against measurements on dense films and bulk glasses of oxides and oxynitrides, this method's mean error, and its root-mean-square error in a change, were: density 1% low and 5% (45 cases); Young's modulus 18% low and 21% (29 cases); index 1% high and 3% (34 cases); dielectric constant κ 3% low and 37% (76 cases); Tauc gap 13% low and 23% (31 cases, and 1 with no value). Over amorphous materials of all sorts, they were 1% high and 2% for 50 bond lengths, and 1% high and 13% for 53 coordination numbers. No formation energy or thermal conductivity was compared.", "properties": {"density": {"bar": "met", "least_change_taken_as_resolved": "12%"}, "Young's modulus": {"bar": "missed, with an error in a change of 21% (23% among films), against a bar of 11% and 64% for predicting no change", "least_change_taken_as_resolved": "26%"}, "refractive index": {"bar": "missed, with an error in a change of 4.1% among films, against a bar of 3.5% and 19% for predicting no change", "least_change_taken_as_resolved": "7%"}, "dielectric constant κ": {"bar": "missed, with an error in a change of 37% (45% among films), against a bar of 15% and 90% for predicting no change", "least_change_taken_as_resolved": "45%"}, "Tauc gap": {"bar": "missed, with an error in a change of 23%, against a bar of 9% and 39% for predicting no change", "least_change_taken_as_resolved": "26%"}, "mean bond length": {"bar": "missed, with an error in a change of 2.7% among films, against a bar of 2% and 22% for predicting no change", "least_change_taken_as_resolved": "4%"}, "mean coordination number": {"bar": "missed, with an error in a change of 13% (15% among films), against a bar of 10% and 69% for predicting no change", "least_change_taken_as_resolved": "17%"}}}, "density_g_per_cm3": {"mean": 2.828, "standard_error": 0.021, "cells": 6}, "youngs_modulus_gpa": {"mean": 130.322, "standard_error": 7.084, "cells": 6}, "refractive_index": {"mean": 1.69, "standard_error": 0.006, "cells": 4}, "static_dielectric_constant": {"mean": 6.871, "standard_error": 0.205, "cells": 4}, "tauc_gap_ev": {"mean": 5.5, "standard_error": 0.101, "cells": 4}, "mean_coordination": {"mean": 4.169, "standard_error": 0.015, "cells": 6}, "mean_bond_length_angstrom": {"mean": 1.742, "standard_error": 0.003, "cells": 6}, "formation_energy_ev_per_atom": {"mean": -2.541, "standard_error": 0.01, "cells": 6}, "reuss_lower_bound_on_youngs_modulus_gpa": 116.743, "neighbours": {"Al": {"N": {"number": 1.126, "median_distance_angstrom": 1.871}, "O": {"number": 3.198, "median_distance_angstrom": 1.811}}, "N": {"Al": {"number": 1.404, "median_distance_angstrom": 1.871}, "Si": {"number": 1.798, "median_distance_angstrom": 1.717}}, "O": {"Al": {"number": 1.254, "median_distance_angstrom": 1.811}, "Si": {"number": 1.216, "median_distance_angstrom": 1.636}}, "Si": {"N": {"number": 1.28, "median_distance_angstrom": 1.717}, "O": {"number": 2.752, "median_distance_angstrom": 1.636}}}, "spectrum": {"note": "Near and below the gap it includes the defect states that so fast a quench leaves.", "photon_energy_ev": [4.5, 5.0, 5.5, 6.0, 6.5, 7.0, 7.5, 8.0, 8.5], "epsilon_2": [0.005, 0.016, 0.052, 0.107, 0.215, 0.446, 0.685, 0.973, 1.392]}, "notes_on_the_results": {"remarks": ["HSE06's highest filled and lowest empty levels at Γ, which may be a defect's, lie 4.55, 4.58, 4.50, 5.00 eV apart in the cells. It puts the six levels on each side of the gap 0.97 eV further apart, on average, than r²SCAN does.", "Tauc's line is fitted to the cells' mean r²SCAN spectrum of independent electrons, raised by that much, where α is 30,000 to 200,000 cm⁻¹. α first reaches 10,000 cm⁻¹ at 5.70 eV and 100,000 cm⁻¹ at 7.30 eV.", "The cells' own indices are 1.679, 1.697, 1.705, 1.680, and those cells' mean density is 2.803 g/cm³."]}, "run_times": ["melt and quench on the learned potential PET-MAD-S 1.6 (with VASP's single points, to correct its pressure), 6 runs (98 to 103 atoms): 4,310 to 7,438 s each on 4 vCPUs (AMD EPYC, Intel Xeon).", "r²SCAN+rVV10 relaxation in VASP, 6 runs (98 to 103 atoms): 182 to 308 s each on 16 vCPUs (AMD EPYC, Intel Xeon).", "r²SCAN response to a field in VASP, 4 runs (98 to 103 atoms): 466 to 1,473 s each on 16 vCPUs (AMD EPYC, Intel Xeon).", "r²SCAN+rVV10 force constants in VASP, 4 runs (98 to 103 atoms): 298 to 480 s each on 16 vCPUs (AMD EPYC).", "r²SCAN+rVV10 elastic constants in VASP, 6 runs (98 to 103 atoms): 501 to 585 s each on 16 vCPUs (AMD EPYC, Intel Xeon).", "HSE06 levels in VASP, 4 runs (98 to 103 atoms): 69 to 133 s each on 16 vCPUs (AMD EPYC, Intel Xeon).", "r²SCAN optical spectrum in VASP, 4 runs (98 to 103 atoms): 308 to 698 s each on 16 vCPUs (AMD EPYC, Intel Xeon)."]}